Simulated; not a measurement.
{"material": "amorphous Ga₂O₃", "defect": "Ta in place of Ga", "method": "These results are calculated by density functional theory, in the hybrid HSE06 unless a key names another functional. The film is modelled by 6 periodic cells, with no surface, which were chosen from 8 for a low energy and a wide gap. First the learned potential PET-MAD-S 1.6 quenched them from the melt at about 50 K/ps, with springs to keep hot anions from pairing. r²SCAN then aged each by keeping whichever of over 100 local disturbances lowered it, and r²SCAN+rVV10 relaxed it to zero stress. Plain r²SCAN then relaxed its atoms once more. Each site is a random Ga atom of a cell. The film only relaxes about the defect, and isn't melted or annealed with it, so an impurity that was there during growth may be bonded otherwise. Our plane-wave PAW DFT code relaxed each charge at fixed volume and spin, first in r²SCAN (500 eV) from distorted starts and from the neighbouring charges' structures, and then in HSE06 (450 eV) from the best of those, at the k-point (¼, ¼, ¼), with Γ too for the band edges. Spin–orbit coupling and zero-point motion are left out. Charged cells have Kumagai and Oba's correction, and vertical levels that of Gake et al., both in our own code, with the film's dielectric constants from perturbation theory in r²SCAN, at Γ in one to three of its cells.", "known_error": "In our tests, mostly on vacancies, H and main-group guests in oxides and nitrides, a site's thermodynamic level in HSE06 moved by 0.05 eV in VASP at the same structures (root mean square), by 0.2 in a cell four times as large, and by 0.2 with 60% more starts, which moved a mean of six sites by 0.1. Most hardly moved, and a few by 1 eV or more. Those starts moved HSE06's vertical levels by 0.4 eV, and formation energies in both HSE06 and r²SCAN by 0.2, apart from two sites in Si₃N₄. Where we compared them, HSE06's gaps of such cells lay from about 1.5 eV under measured ones (SiO₂ and AlN) to about 1 over (Nb₂O₅), so whether a level near an edge is in a real film's gap isn't settled.", "check_against_measurements": "In HSE06, eleven vertical levels in amorphous oxides were 0.9 eV from measured absorption, photoemission and detrapping energies (root mean square), which misses our bar of 0.6, though an absorption also has the attraction that these leave out. The error in a change was 1.2 eV, against 2.1 for predicting none. HSE06's thermodynamic levels in two silicate glasses failed against redox potentials in melts: under 80% of pairs were in order, and changes were worse than predicting none. A melt compensates each charge and these cells don't, and the errors follow the defect's charge, by about 1 eV for each unit.", "definitions": "A level is the Fermi level at which two relaxed charges are equal in energy, whatever barrier lies between them. A vertical level keeps the atoms of its first charge, and has no attraction between electron and hole. Each method's edges are its own highest filled and lowest empty levels of the same cell with nothing added. They can be tail states, and they and the film's own traps can lie on the miscoordinated atoms that a fast quench leaves. U is the level at which a charge gains an electron less that at which it loses one. It is given only at sites where every carrier is on or beside the defect, and the spin on the Ta changes in both steps with no bond between anions made or broken, so its mean needn't be the difference of the mean levels. A carrier counts as spread if under about half of it lies in a sphere of 15 atoms' volume. So small a cell can't hold a shallow, hydrogen-like state. A state with no unpaired electron is spin-restricted. Each method has its own state of each charge, which is the lowest that it found, except that one with a spread carrier has to be 0.7 eV lower to count, and one with a carrier trapped elsewhere 0.5 eV. Charges that weren't tried can be lower, as the film itself can trap further carriers. A bond is any contact within 0.45 Å of the covalent radii's sum that no third atom bridges at over 80°. Formation energies have the Fermi level at the method's own valence edge, and exchange atoms with bcc Ta and α-Ga. They leave out what the glass itself gained, where undoing the defect shows a gain. If the Ta held all the change, its formal valence would be the charge plus 3. An atom's spin or share is that in its Voronoi cell.", "charges_tried": ["+2", "+1", "0", "−1"], "site": "3 of 6", "place_angstrom": [2.36, 1.11, 4.75], "bonds_of_the_Ga_that_was_there_in_r2scan": "O at 1.77, O at 1.86, O at 1.87, O at 1.87 Å", "the_host_cells_atoms_by_number_of_bonds_in_r2scan": {"Ga": {"4": 22, "5": 18, "6": 2}, "O": {"2": 3, "3": 56, "4": 4}}, "structure_before_relaxing_made_from_the_r2scan_host": {"lattice_angstrom": [[10.806, -0.07, -0.035], [-0.07, 10.583, -0.112], [-0.035, -0.112, 10.745]], "positions_angstrom": {"Ga1": [9.25, 9.66, 7.67], "Ga2": [9.23, 6.94, 7.1], "Ga3": [9.33, 4.71, 9.43], "Ga4": [7.07, 9.95, 10.01], "Ga5": [5.19, 6.93, 9.35], "Ga6": [2.98, 9.05, 2.95], "Ga7": [3.52, 6.32, 3.69], "Ga8": [4.7, 2.98, 5.58], "Ga9": [5.3, 7.41, 1.64], "Ga10": [4.58, 8.32, 5.96], "Ga11": [6.98, 2.64, 0.25], "Ga12": [6.96, 1.22, 7.16], "Ga13": [1.47, 4.55, 2.58], "Ga14": [0.19, 9.32, 2.29], "Ga15": [6.44, 6.15, 4.71], "Ga16": [2.56, 6.43, 0.53], "Ga17": [10.35, 1.29, 6.19], "Ga18": [8.07, 5.56, 0.99], "Ga19": [10.37, 1.89, 3.12], "Ga20": [6.03, 4.12, 8.46], "Ga21": [1.74, 10.31, -0.12], "Ga22": [2.32, 7.9, 8.3], "Ga23": [1.24, 3.4, 8.19], "Ga24": [3.61, 5.46, 6.91], "Ga25": [7.68, 8.98, 5.11], "Ga26": [8.5, 3.92, 6.48], "Ga27": [1.06, 5.81, 5.72], "Ga28": [9.66, 6.29, 3.71], "Ga29": [7.96, 0.65, 2.39], "Ga30": [4.7, 3.48, 2.39], "Ga31": [4.65, 10.1, 8.8], "Ga32": [5.39, 0.29, 4.36], "Ga33": [8.11, 8.37, 2.28], "Ga34": [7.47, 3.68, 3.42], "Ga35": [1.15, 9.05, 5.66], "Ga36": [2.24, 0.47, 7.78], "Ga37": [9.81, 0.41, 0.25], "Ga38": [1.0, 3.13, 0.18], "Ga39": [4.85, 0.37, 1.41], "Ga40": [10.54, 7.56, 10.1], "Ga41": [3.93, 2.06, 10.05], "O42": [7.3, 3.02, 7.6], "O43": [4.03, 2.16, 1.29], "O44": [7.8, 7.31, 4.15], "O45": [8.97, 5.25, 7.72], "O46": [2.43, 10.4, 5.97], "O47": [5.88, 9.41, 5.22], "O48": [7.6, 4.71, 5.08], "O49": [1.52, 7.55, 6.65], "O50": [6.42, -0.01, 8.35], "O51": [4.71, 4.01, 7.12], "O52": [0.65, 1.14, 10.65], "O53": [0.64, 2.98, 2.08], "O54": [6.47, 5.82, 8.82], "O55": [2.88, 5.59, 5.24], "O56": [3.67, 0.01, 10.57], "O57": [6.49, 3.72, 1.75], "O58": [2.41, 3.07, 9.69], "O59": [0.94, 1.73, 7.51], "O60": [1.57, 7.26, 9.98], "O61": [0.52, 1.32, 4.57], "O62": [8.13, 8.39, 6.76], "O63": [10.63, 9.95, 6.46], "O64": [3.3, 4.61, 2.74], "O65": [6.13, 0.89, 2.8], "O66": [9.85, 7.72, 2.46], "O67": [3.65, 0.28, 3.68], "O68": [5.66, 8.67, 9.78], "O69": [8.1, 9.8, 3.56], "O70": [9.49, 6.14, 10.61], "O71": [8.54, 1.73, 0.84], "O72": [4.73, 9.13, 1.98], "O73": [5.32, 6.62, 6.1], "O74": [4.41, 6.54, 0.26], "O75": [7.93, 4.1, 10.45], "O76": [6.15, 0.88, 0.12], "O77": [3.61, 6.48, 8.43], "O78": [10.01, 7.96, 8.4], "O79": [10.68, 3.52, 9.43], "O80": [7.88, 9.71, 0.99], "O81": [1.64, 4.89, 7.27], "O82": [8.57, 0.55, 6.6], "O83": [5.33, 6.34, 3.2], "O84": [2.98, 2.71, 5.21], "O85": [10.66, 9.24, 0.26], "O86": [1.43, 5.0, 0.78], "O87": [1.9, 9.82, 1.63], "O88": [10.09, 0.29, 2.22], "O89": [3.86, 1.15, 8.33], "O90": [1.13, 9.03, 3.87], "O91": [0.55, 5.44, 3.86], "O92": [7.11, 7.12, 1.27], "O93": [5.56, 3.56, 4.05], "O94": [5.72, 1.45, 5.79], "O95": [3.53, 8.1, 4.49], "O96": [8.68, 5.05, 2.66], "O97": [2.68, 7.2, 2.23], "O98": [8.57, 2.17, 3.53], "O99": [9.99, 3.09, 6.06], "O100": [3.92, 8.87, 7.59], "O101": [8.78, 10.36, 9.31], "O102": [1.69, 9.66, 8.81], "O103": [5.48, 3.07, 9.85], "O104": [10.1, 6.5, 5.55], "Ta105": [2.36, 1.11, 4.75]}}, "gap_in_hse06_ev": 3.79, "gap_in_r2scan_ev": 2.62, "levels": [{"charges": "+2/+1", "above_valence_edge_in_hse06_ev": 3.77, "below_conduction_edge_in_hse06_ev": 0.02, "above_valence_edge_in_r2scan_ev": 2.93}, {"charges": "+1/0", "above_valence_edge_in_hse06_ev": 3.74, "below_conduction_edge_in_hse06_ev": 0.05, "above_valence_edge_in_r2scan_ev": 2.81}, {"charges": "0/−1", "above_valence_edge_in_hse06_ev": null, "below_conduction_edge_in_hse06_ev": null, "notes_on_hse06": ["Here there is no value, as a carrier is spread over the cell at charge −1."]}, {"charges": "+2/0", "above_valence_edge_in_hse06_ev": 3.76, "below_conduction_edge_in_hse06_ev": 0.03, "above_valence_edge_in_r2scan_ev": 2.87}], "vertical_levels": [{"from_charge": "+1", "to_charge": "+2", "above_valence_edge_in_hse06_ev": 2.55, "below_conduction_edge_in_hse06_ev": 1.24}, {"from_charge": "0", "to_charge": "+1", "above_valence_edge_in_hse06_ev": 1.48, "below_conduction_edge_in_hse06_ev": 2.31}], "u_by_charge_in_hse06_ev": {"+1": -0.03}, "states_in_hse06": [{"charge": "+2", "unpaired_electrons": 0, "lowest_of_the_charges_tried_at_fermi_levels": "below 3.76 eV", "formation_energy_in_r2scan_ev": -6.09, "correction_included_in_hse06_ev": 0.95, "bonds_of_the_added_Ta": "O at 1.81, O at 1.85, O at 1.90, O at 1.92, O at 2.26 Å", "unpaired_electrons_tried_in_either_method": [0], "starts": {"HSE06": 1, "r²SCAN": 7}, "largest_force_ev_per_angstrom": 0.012, "relaxed_positions_of_atoms_that_moved_over_0.15_angstrom": {"Ga6": [3.1, 8.94, 2.83], "Ga19": [10.25, 1.99, 3.03], "Ga35": [1.03, 8.97, 5.75], "Ga36": [2.19, 0.53, 7.92], "O61": [0.44, 1.51, 4.55], "O66": [9.91, 7.79, 2.59], "O84": [3.06, 2.4, 5.19], "O90": [1.16, 9.5, 4.0], "Ta105": [2.24, 0.87, 4.66]}}, {"charge": "+1", "unpaired_electrons": 1, "carriers": "on or beside the defect", "formation_energy_in_r2scan_ev": -3.16, "correction_included_in_hse06_ev": 0.31, "bonds_of_the_added_Ta": "O at 1.85, O at 1.94, O at 1.95, O at 1.96, O at 2.42 Å", "atoms_with_most_spin": [{"atom": "Ta105", "spin": 0.66}], "unpaired_electrons_tried_in_either_method": [1], "starts": {"HSE06": 1, "r²SCAN": 8}, "largest_force_ev_per_angstrom": 0.044, "relaxed_positions_of_atoms_that_moved_over_0.15_angstrom": {"O61": [0.37, 1.53, 4.61], "O84": [3.12, 2.6, 4.88], "O90": [1.18, 9.45, 3.94], "O99": [9.99, 3.17, 6.25], "Ta105": [2.23, 1.0, 4.64]}}, {"charge": "0", "unpaired_electrons": 0, "carriers": "on or beside the defect", "lowest_of_the_charges_tried_at_fermi_levels": "above 3.76 eV", "formation_energy_in_r2scan_ev": -0.35, "bonds_of_the_added_Ta": "O at 1.82, O at 1.90, O at 1.97, O at 2.03, O at 2.35, Ga at 2.83 Å", "other_minima": [{"uncorrected_energy_over_this_in_hse06_ev": 0.56, "unpaired_electrons": 2, "carriers": "some away from the defect"}], "unpaired_electrons_tried_in_either_method": [0, 2], "starts": {"HSE06": 2, "r²SCAN": 13}, "largest_force_ev_per_angstrom": 0.035, "relaxed_positions_of_atoms_that_moved_over_0.15_angstrom": {"Ga13": [1.4, 4.38, 2.46], "Ga15": [6.53, 6.3, 4.69], "Ga17": [10.35, 1.02, 5.83], "Ga19": [10.26, 2.16, 2.68], "Ga23": [0.45, 3.3, 7.64], "Ga24": [3.29, 5.22, 7.1], "Ga25": [7.76, 9.19, 5.23], "Ga36": [2.2, 0.63, 7.85], "Ga38": [0.98, 3.21, -0.1], "O46": [2.3, 10.5, 6.03], "O53": [0.0, 3.48, 1.52], "O58": [2.38, 2.9, 9.54], "O59": [0.65, 1.51, 7.56], "O61": [1.21, 2.4, 3.41], "O63": [10.43, 9.65, 6.28], "O66": [9.95, 7.82, 2.53], "O73": [5.48, 6.68, 6.08], "O79": [10.54, 3.58, 9.27], "O81": [1.43, 4.75, 7.13], "O82": [8.46, 0.38, 6.42], "O84": [2.97, 2.44, 5.45], "O86": [1.72, 4.93, 0.68], "O90": [1.21, 9.58, 3.9], "O99": [9.93, 3.04, 6.26], "Ta105": [2.06, 1.15, 4.56]}}, {"charge": "−1", "unpaired_electrons": 1, "carriers": "some spread over the cell", "bonds_of_the_added_Ta": "O at 1.82, O at 1.90, O at 1.98, O at 2.03, O at 2.35, Ga at 2.81 Å", "atoms_with_most_spin": [{"atom": "Ta105", "spin": 0.05}], "unpaired_electrons_tried_in_either_method": [1, 3], "starts": {"HSE06": 2, "r²SCAN": 14}, "largest_force_ev_per_angstrom": 0.03, "relaxed_positions_of_atoms_that_moved_over_0.15_angstrom": {"Ga13": [1.4, 4.38, 2.46], "Ga15": [6.52, 6.29, 4.7], "Ga17": [10.36, 1.01, 5.83], "Ga19": [10.26, 2.17, 2.68], "Ga23": [0.46, 3.29, 7.65], "Ga24": [3.29, 5.22, 7.11], "Ga25": [7.76, 9.19, 5.22], "Ga36": [2.2, 0.62, 7.85], "Ga38": [0.98, 3.22, -0.1], "O46": [2.3, 10.5, 6.03], "O53": [-0.01, 3.49, 1.52], "O58": [2.37, 2.91, 9.52], "O59": [0.65, 1.5, 7.56], "O61": [1.21, 2.41, 3.41], "O63": [10.44, 9.64, 6.28], "O66": [9.95, 7.82, 2.53], "O73": [5.47, 6.68, 6.09], "O79": [10.54, 3.57, 9.27], "O81": [1.43, 4.75, 7.14], "O82": [8.47, 0.38, 6.42], "O84": [2.95, 2.44, 5.47], "O86": [1.73, 4.92, 0.68], "O90": [1.21, 9.58, 3.9], "O99": [9.95, 3.04, 6.26], "Ta105": [2.05, 1.15, 4.56]}}]}